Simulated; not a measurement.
{"formula": "ScAl7N8", "space_group": "Cm", "property": "surface energy and band edges", "of": {"face": "(0 0 1)", "terminations": ["ScAlN2, with Al2N2 at 0.96 Å beneath it as cut", "Al2N, with N at 0.11 Å beneath it as cut"]}, "method": {"name": "r²SCAN on a slab, with HSE06 for the band edges that are marked so", "program": "dft", "known_error": "In our tests on ten faces, ionisation energies were on average 0.4 eV off in HSE06 and 0.8 in r²SCAN, and up to 1.1 and 1.7 too low (MgO), and seven faces' affinities 0.3 and 0.4 eV off on average, and up to 0.9 and 1.2; the surface energy is untested."}, "notes": ["The band edges are the crystal's own, and leave out the face's states in the gap, which either side may hold.", "The cut breaks 9.5 Al–N (1.89 to 1.93 Å) and 3.2 Sc–N (2.03 Å) bonds per nm², for the two new faces together.", "The slab's two sides differ, so its energy and stress are their means, and any pair of numbers is in the order of the terminations.", "The slab is bare and stoichiometric. A learned potential (PET-OMat) chose its cut and starting positions, from which r²SCAN relaxed it, with its middle held. A reconstruction may have been missed.", "The remaining notes are on the crystal's structure and ground state.", "The gap in r²SCAN is typically 20 to 30% too narrow, by our tests."], "caution": "Some of these results are doubtful; see the notes after them.", "values": {"mean_surface_energy_J_per_m2": 2.02, "ionisation_energy_eV": [4.64, 6.45], "electron_affinity_eV": [0.0, 1.81], "ionisation_energy_hse06_eV": [5.07, 6.96], "electron_affinity_hse06_eV": [-0.28, 1.61], "filled_surface_states_above_valence_top_eV": 0.77, "empty_surface_states_below_conduction_bottom_eV": 1.57, "mean_tensile_surface_stress_averaged_over_directions_N_per_m": -0.4, "outer_atoms_move_out_from_slab_middle_A": [{"Sc": 0.17, "N": -0.12, "Al": -0.4}, {"Al": -0.31, "N": -0.14}]}, "structure": {"cell": {"a": 10.037, "b": 6.321, "c": 7.426, "beta": 132.42}, "sites": [["Sc", "2a", 0, 0, 0], ["Al", "2a", 0.0914, 0, 0.6677], ["Al", "2a", 0.5068, 0, 0.0055], ["Al", "2a", 0.5827, 0, 0.6645], ["Al", "4b", 0.2544, 0.253, 0.5017], ["Al", "4b", 0.3413, 0.2476, 0.1728], ["N", "2a", 0.2063, 0, 1.0004], ["N", "2a", 0.2828, 0, 0.6683], ["N", "2a", 0.7004, 0, 0.0034], ["N", "2a", 0.762, 0, 0.6476], ["N", "4b", 0.0329, 0.2643, 0.1804], ["N", "4b", 0.4455, 0.2523, 0.5033]], "relaxed_in": "r²SCAN", "starting_structure": "an ordered model of a disordered alloy, made by putting other elements into a structure from the Materials Project or the Crystallography Open Database and relaxing it with the learned potential PET-OMat", "slab": {"atoms": 48, "thickness_A": 16.4, "surface_cell": {"a": 5.93, "b": 5.93, "gamma": 115.6}}}, "ground_state": {"method": "r²SCAN", "program": "dft", "energy_above_hull_meV_per_atom": 84, "magnetic_order": "none"}, "notes_on_the_results": {"notes": ["The surface stress isn't converged with thickness: a thinner slab gives 0.0 N/m."]}, "run_times": {"this_property": ["The learned potential PET-OMat, first guess at the structure, which DFT may not use (16 atoms): 8 s on 4 vCPUs (Intel Xeon).", "The learned potential PET-OMat, screening and relaxations of candidate slabs, 4 runs (at most 128 atoms): from 62 s (1 face) to 7.9 min (14 faces) on 16 vCPUs (Intel Xeon), summing to 13 min.", "r²SCAN single point, 16 runs: from 10 s (48 atoms, 16 k-points, cell with vacuum) to 3.8 min (80 atoms, 90 k-points, cell with vacuum) on 16 vCPUs (AMD EPYC), summing to 16 min.", "r²SCAN single point, 7 runs: from 11 s (16 atoms, 80 k-points) to 55 s (64 atoms, 8 k-points, cell with vacuum) on 4 vCPUs, summing to 2.6 min.", "r²SCAN relaxation in a fixed cell (32 atoms, 9 k-points, cell with vacuum, 5 steps): 40 s on 4 vCPUs (Intel Xeon Platinum 8259CL).", "r²SCAN relaxation in a fixed cell, 6 runs (cell with vacuum): from 17 s (48 atoms, 9 k-points, 5 steps) to 2.4 min (80 atoms, 42 k-points, 5 steps) on 16 vCPUs (AMD EPYC), summing to 4.9 min.", "r²SCAN single point with band energies, 2 runs (cell with vacuum): 34 s (48 atoms, 16 k-points, bands at 24 k-points) and 59 s (96 atoms, 8 k-points, bands at 17 k-points) on 16 vCPUs (AMD EPYC).", "r²SCAN single point with band energies, 2 runs (16 atoms, bands at 1 k-point): 6 s (32 k-points) and 7 s (45 k-points) on 4 vCPUs (AMD EPYC).", "HSE06 single point with band energies (16 atoms, 32 k-points, bands at 3 k-points): 11 s on 16 vCPUs (AMD EPYC).", "HSE06 single point, 3 runs (cell with vacuum): from 1.9 min (32 atoms, 9 k-points) to 20 min (48 atoms, 16 k-points) on 16 vCPUs (AMD EPYC), summing to 30 min.", "Together these used 18 vCPU-hours.", "These runs were for 5 cuts of its faces together."]}}